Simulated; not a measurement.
{"formula": "U2AmO6", "space_group": "P2", "property": "magnetic ordering temperature, exchange couplings and magnons", "method": {"name": "r²SCAN+U (U = 1 eV on uranium) fit to collinear orders' energies, with a classical Monte Carlo", "program": "The DFT code and UppASD 6.0.2", "known_error": "Our tests had too few crystals with such spins to give its error."}, "notes": ["These values belong to the calculated collinear order, which may well not be the real one, and another order would have others.", "Because of the f moments of Am and U, none of the figures below is given as a value.", "The Curie–Weiss temperature is much rougher than an ordering temperature, and can have the wrong sign where couplings compete.", "With a U the couplings and magnons may still be too strong. Classical spins order too low, which can hide that in the temperature.", "An element's sites are numbered as they come in the structure.", "The remaining notes are on the crystal's structure and ground state.", "Nearly all the compounds of Am from which the hull is built are copies of like elements' compounds, so a missing competing phase is likelier than usual.", "A partly filled 5f shell has several states in r²SCAN, and a calculation can end in one that is up to 0.1 eV per atom above the lowest, with another gap and another ranking of the magnetic orders. An order of the 5f electrons can distort a crystal far more here than it really does: in our tests it strained a cubic one by 3.5%. In our tests against measurement, r²SCAN bound trivalent americium too weakly, by about 0.8 eV for each Am atom, and tetravalent by 0.4. So it can make americium divalent where it really isn't.", "The ground state's moments on uranium and americium are the spins alone, without the orbital moments that spin–orbit coupling brings. The real moments on uranium and americium, and their order, may be quite different, or they may vanish.", "r²SCAN puts the filled 5f levels of americium too high and the empty ones too low, so the real gap may be much wider than r²SCAN's, as it was by 1.5 to 2 eV in our tests of three dioxides.", "With spin–orbit coupling a gap in r²SCAN+U is usually too narrow, so it needn't be nearer the real one than the gap without.", "r²SCAN+U can choose the wrong magnetic order, or give one to a crystal that really has none."], "structure": {"cell": {"a": 6.67, "b": 3.971, "c": 9.184, "beta": 90.81}, "sites": [["U", "2e", 0.167, 0, 0.6674], ["U", "2e", 0.333, 0.5015, 0.332], ["Am", "1a", 0, 0.5042, 0], ["Am", "1c", 0.5, 0.0013, 0], ["O", "2e", 0.0113, 0.507, 0.266], ["O", "2e", 0.166, 0.004, 0.9061], ["O", "2e", 0.1725, 0.0055, 0.4189], ["O", "2e", 0.3385, 0.5012, 0.1003], ["O", "2e", 0.3383, 0.5006, 0.5784], ["O", "2e", 0.4957, 0.9993, 0.2661]], "relaxed_in": "r²SCAN+U (U = 1 eV on uranium)", "starting_structure": "a guess, made by putting other elements into another crystal's structure, with its cell estimated from like compounds, by learned potentials and a fit to DFT's volumes"}, "values": {"curie_temperature_K": null}, "ground_state": {"method": "r²SCAN+U", "program": "dft", "energy_above_hull_meV_per_atom": 21, "magnetic_order": "ferromagnetic"}, "notes_on_the_results": {"notes": ["The couplings are from the energies of collinear orders, with the relaxed crystal held. 31 runs were made, in cells of up to 72 atoms, of which 2 are left out, for moments that changed their sizes or directions. The k-meshes have 24 to 54 points.", "They are fitted to E = −Σ J e·e over pairs of unit vectors, so a positive J favours parallel spins. There are 20 couplings, out to 4.0 Å, which take in those of longer bonds. Of the couplings, 1 is too small to tell from none, and taken as none. The fit misses the energies by 0.27 meV per spin, where those energies span 21 meV per spin. So large a misfit could hide weak couplings that matter, so the results are rough. The spins are U2 1.0, U1 2.0, Am1 6.0 and Am2 6.0 μB, by the orders' net moments. Spin–orbit coupling is left out, and the functional describes the f moments of Am and U badly, so what follows may be far from the truth.", "The chief couplings in meV, each with the first atom's number of such neighbours: U2–Am1 +8.6 (1 at 3.75 Å); U1–Am2 +4.8 (1 at 3.75 Å); U1–U1 +1.2 (1 at 3.77 Å), −2.0 (2 at 3.97 Å); U2–U2 −1.2 (1 at 3.78 Å), −6.6 (2 at 3.97 Å); U1–Am1 +1.6 (1 at 3.81 Å), +1.7 (1 at 3.83 Å); U2–Am2 +6.3 (1 at 3.82 Å), +5.6 (1 at 3.82 Å); U2–U1 +3.2 (1 at 3.84 Å), +2.4 (1 at 3.84 Å), +5.8 (1 at 3.88 Å), +3.2 (1 at 3.88 Å), +2.3 (1 at 3.88 Å), +0.6 (1 at 3.88 Å); Am1–Am2 −0.9 (2 at 3.88 Å), −0.7 (2 at 3.88 Å); Am2–Am2 −1.3 (2 at 3.97 Å).", "All of one atom's couplings add up to: U2 +23.6, U1 +22.8, Am1 +20.6, Am2 +27.5 meV.", "Cooled in UppASD, the model ends in a spiral with a period of about 20 Å, 0.16 meV per spin below this order. That gain is 1.4% of the cooled state's energy. In that state the U2–Am2 pairs at 3.82 Å that are parallel in this order have a mean cosine of +0.80, and the U2–U2 pairs at 3.97 Å that are parallel in this order have a mean cosine of +0.31. The gain is under twice what the fit misses its own energies by, so it doesn't show which state is really lower.", "In a classical Monte Carlo (UppASD) the cooled state orders at 45 K, against 93 K in mean field. That state isn't the collinear order that was calculated. The Curie–Weiss temperature is +30 K for these classical spins.", "With the same couplings, quantum spins that all had one S would have mean-field and Curie–Weiss temperatures (S + 1)/S times as large as these classical ones. But the model's moments differ in size, and if the real spins do too, no such factor holds.", "The remaining notes are on the crystal's structure and ground state.", "The crystal's structure is within 0.1 Å of space group P2/m.", "The crystal's relaxation began in space group P-3m1 with 9 atoms in the primitive cell, and didn't keep that symmetry.", "Two compounds that might be among its lowest competing phases, U₅Am₅O₁₉ (structure by analogy, space group P1, with 29 atoms in its primitive cell) and U₉AmO₂₀ (structure by analogy, space group P-1, with 30 atoms in its primitive cell), went uncalculated, so the energy above the hull may be too low."]}, "run_times": {"this_property": ["r²SCAN+U single point, 30 runs (spin-polarised): from 4.0 min (36 atoms, 54 k-points) to 38 min (72 atoms, 24 k-points) on 16 vCPUs, summing to 7.2 h.", "r²SCAN+U single point (72 atoms, 24 k-points, spin-polarised): 66 min on 32 vCPUs (Intel Xeon).", "r²SCAN+U single point, with its SCF unconverged (72 atoms, 24 k-points, spin-polarised): 48 min on 16 vCPUs (Intel Xeon).", "UppASD, classical Heisenberg Monte Carlo temperature scan with the model's ground state (12 spins and 70 couplings per cell, supercells of some thousands of spins): 44 s on 16 vCPUs (AMD EPYC).", "Together these used 163 vCPU-hours."]}}